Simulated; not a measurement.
{"material": "amorphous B₀.₈Y₀.₂O₁.₅ on GaN", "family": "amorphous insulators on GaN and silicon carbide", "design": {"channel": "GaN", "host": "B", "guest": "Y", "share": 0.2, "nitrogen": 0}, "what": "one cell of amorphous B₀.₈Y₀.₂O₁.₅", "formula": "Y10B40O75", "method": "Quenched from the melt with the learned potential PET-MAD, which also gave the vibrations, and relaxed with its cell in r²SCAN (our DFT code). The gap with vibrations is from one snapshot, so its difference from the gap at rest is noisy. A gap is at Γ. It passes over one filled level for every 20 anions, and up to as many empty ones that are spread over fewer than ten atoms. The optical permittivity is from r²SCAN in VASP.", "check_against_measurements": {"summary": "Barriers for holes were compared with 18 photoemission values from three groups, mostly of simple oxides on GaN. A change of insulator within one group's values was 0.63 eV off, against 1.03 eV for predicting no change, but among the metal oxides alone it was hardly better than predicting no change. Barriers for electrons failed the same check (1.6 eV off, no better than no change), and oxynitrides, the interface's own dipole and the other properties are unchecked.", "properties": {"barrier for holes": {"bar": "missed, with an error in a change of 0.63 eV, where 0.5 was allowed and predicting no change gives 1.03", "least_change_taken_as_resolved": "0.65 eV"}}, "failed": {"barrier for electrons": "an error in a change of 1.63 eV, against a bar of 0.50 and 1.60 for predicting no change"}}, "known_limit": "Against 12 measured cases on GaN and SiC, ten of this method's conduction edges were within about 0.8 eV, as often high as low. MgO's was about 3 eV too low, and that of an oxide of Al and Ti 1.5 eV too high. So a change in the barrier for electrons between insulators was no better than predicting none.", "caveats": ["By our own rule, a cell is partly crystallised if its cations' strongest Bragg peak is over half a perfect crystal's. Glassy ones have 0.15 to 0.4 of it, and some lie between.", "The hybrid's gaps of these glasses can miss those of real films by about 2 eV either way. Silica's is 9.9 eV against a measured 8.9 (Afanas'ev and Stesmans, 2000), and MgO's barriers on GaN are 2.3 eV for holes and 0.1 for electrons, against a measured 1.2 and 2.8 (Supardan and colleagues, 2019)."], "quench_ps": 15.0, "partly_crystallised": false, "density_g_cm3": 2.603, "optical_permittivity_zz": 2.516, "gap_ev": {"r2scan": 5.418, "hse06": 6.467, "dielectric_dependent_pbe0": 8.675, "dielectric_dependent_pbe0_with_vibrations": 8.687}, "cations": {"B": {"anions_around": 3.1, "median_bond_angstrom": 1.375}, "Y": {"anions_around": 6.9, "median_bond_angstrom": 2.342}}, "largest_force_left_ev_angstrom": 0.736, "structure_from_learned_potential": {"lattice_angstrom": [[11.809, 0.0, 0.0], [0.0, 11.809, 0.0], [0.0, 0.0, 11.809]], "sites_fractional": [["B", 0.493, 0.3962, 0.7182], ["O", 0.1089, 0.5221, 0.1229], ["O", 0.5872, 0.5603, 0.124], ["O", 0.5712, 0.1237, 0.6443], ["B", 0.0243, 0.9802, 0.5102], ["B", 0.8422, 0.7531, 0.3488], ["O", 0.7355, 0.7374, 0.3228], ["Y", 0.5403, 0.0883, 0.2101], ["B", 0.2463, 0.6707, 0.8595], ["B", 0.2089, 0.0445, 0.5723], ["B", 0.4008, 0.2487, 0.0276], ["O", 0.8647, 0.4475, 0.4645], ["O", 0.5087, 0.7236, 0.686], ["O", 0.8644, 0.1952, 0.3522], ["O", 0.1876, 0.2427, 0.8095], ["B", 0.0792, 0.205, 0.8022], ["B", 0.6551, 0.0489, 0.9412], ["O", 0.9027, 0.8128, 0.9387], ["B", 0.6579, 0.7723, 0.2373], ["B", 0.8252, 0.8357, 0.858], ["O", 0.3273, 0.2829, 0.9425], ["B", 0.8876, 0.104, 0.4172], ["O", 0.6223, 0.2483, 0.1638], ["O", 0.661, 0.9959, 0.8372], ["O", 0.9748, 0.8774, 0.5054], ["O", 0.8483, 0.6138, 0.8096], ["O", 0.7119, 0.8111, 0.8841], ["Y", 0.3987, 0.9546, 0.9917], ["O", 0.3958, 0.539, 0.1712], ["O", 0.1562, 0.9499, 0.3291], ["Y", 0.771, 0.6701, 0.0129], ["O", 0.255, 0.0652, 0.4664], ["O", 0.2403, 0.119, 0.2725], ["B", 0.1443, 0.6435, 0.4546], ["O", 0.8013, 0.0424, 0.4623], ["O", 0.6926, 0.781, 0.1315], ["O", 0.8943, 0.7062, 0.445], ["O", 0.6336, 0.5795, 0.911], ["O", 0.2323, 0.8582, 0.0638], ["B", 0.0843, 0.2323, 0.1402], ["B", 0.9893, 0.7877, 0.4217], ["O", 0.1756, 0.2903, 0.1911], ["O", 0.533, 0.5096, 0.3146], ["Y", 0.0472, 0.887, 0.8326], ["B", 0.9151, 0.2252, 0.6744], ["B", 0.5096, 0.5405, 0.2043], ["Y", 0.4643, 0.531, 0.9873], ["B", 0.2776, 0.0304, 0.7693], ["B", 0.4154, 0.2706, 0.3865], ["B", 0.1747, 0.7672, 0.0285], ["O", 0.8796, 0.4996, 0.6532], ["O", 0.4768, 0.3366, 0.0534], ["O", 0.3344, 0.6366, 0.9198], ["O", 0.5037, 0.8581, 0.8419], ["O", 0.6138, 0.4236, 0.471], ["O", 0.2274, 0.9406, 0.812], ["B", 0.868, 0.4135, 0.5738], ["O", 0.631, 0.9639, 0.4951], ["O", 0.9884, 0.2118, 0.198], ["B", 0.6311, 0.501, 0.8307], ["B", 0.6209, 0.7452, 0.6621], ["O", 0.5762, 0.0233, 0.017], ["O", 0.9257, 0.612, 0.0929], ["O", 0.5503, 0.7871, 0.2816], ["O", 0.6554, 0.2289, 0.7929], ["B", 0.6831, 0.2348, 0.9062], ["B", 0.628, 0.4685, 0.3647], ["O", 0.6572, 0.3257, 0.9738], ["B", 0.0587, 0.095, 0.9805], ["B", 0.8319, 0.4278, 0.3562], ["O", 0.2778, 0.0748, 0.6593], ["O", 0.0096, 0.264, 0.734], ["O", 0.863, 0.874, 0.7526], ["O", 0.4356, 0.9394, 0.3521], ["Y", 0.8809, 0.7075, 0.6392], ["O", 0.3311, 0.1041, 0.8499], ["Y", 0.7325, 0.0203, 0.6533], ["O", 0.679, 0.0158, 0.3012], ["B", 0.5935, 0.3025, 0.0724], ["B", 0.5089, 0.41, 0.5183], ["O", 0.4693, 0.1729, 0.3786], ["Y", 0.0687, 0.8893, 0.1846], ["Y", 0.236, 0.4816, 0.2414], ["O", 0.398, 0.147, 0.0768], ["O", 0.4912, 0.4571, 0.6225], ["B", 0.2818, 0.2097, 0.8674], ["O", 0.1429, 0.6261, 0.5704], ["B", 0.0365, 0.6073, 0.1045], ["B", 0.9213, 0.2631, 0.2785], ["O", 0.1929, 0.5671, 0.3872], ["B", 0.8149, 0.5234, 0.7519], ["O", 0.0996, 0.1905, 0.0352], ["B", 0.1442, 0.6784, 0.6742], ["O", 0.7018, 0.6835, 0.6174], ["O", 0.0955, 0.7396, 0.407], ["O", 0.9311, 0.823, 0.3069], ["O", 0.046, 0.1069, 0.8628], ["B", 0.5658, 0.2087, 0.7187], ["O", 0.8641, 0.302, 0.6012], ["O", 0.7319, 0.465, 0.314], ["B", 0.4679, 0.829, 0.7247], ["O", 0.328, 0.3026, 0.3072], ["O", 0.1615, 0.7361, 0.9152], ["O", 0.0412, 0.9941, 0.0272], ["O", 0.7181, 0.4603, 0.7662], ["B", 0.4752, 0.875, 0.2655], ["O", 0.996, 0.0743, 0.4464], ["O", 0.4741, 0.2817, 0.7182], ["O", 0.7283, 0.1404, 0.9557], ["B", 0.2519, 0.2307, 0.2584], ["O", 0.06, 0.7509, 0.7045], ["O", 0.2298, 0.6471, 0.7472], ["B", 0.627, 0.8772, 0.8223], ["O", 0.9065, 0.376, 0.2813], ["O", 0.451, 0.9142, 0.1581], ["O", 0.5222, 0.4511, 0.8169], ["O", 0.1068, 0.9969, 0.5921], ["B", 0.2172, 0.0389, 0.3552], ["O", 0.0982, 0.7207, 0.1056], ["Y", 0.4562, 0.0172, 0.5179], ["B", 0.6975, 0.005, 0.4106], ["O", 0.4142, 0.9027, 0.6602], ["O", 0.6469, 0.858, 0.7006], ["O", 0.4242, 0.3505, 0.4693], ["O", 0.8811, 0.1192, 0.6808]]}, "structure_after_r2scan": {"lattice_angstrom": [[11.677, 0.016, -0.241], [0.016, 12.253, 0.386], [-0.241, 0.386, 11.258]], "sites_fractional": [["B", 0.51, 0.3959, 0.7333], ["O", 0.1046, 0.5286, 0.1291], ["O", 0.5626, 0.5606, 0.1471], ["O", 0.5575, 0.1366, 0.6622], ["B", 0.0697, 0.9538, 0.4827], ["B", 0.8496, 0.7722, 0.2878], ["O", 0.755, 0.7558, 0.2199], ["Y", 0.5245, 0.0797, 0.2186], ["B", 0.2642, 0.6948, 0.8553], ["B", 0.2169, 0.0346, 0.6038], ["B", 0.3831, 0.2835, 0.0576], ["O", 0.857, 0.4818, 0.4403], ["O", 0.5185, 0.7444, 0.6585], ["O", 0.8685, 0.1755, 0.3647], ["O", 0.1642, 0.2592, 0.8283], ["B", 0.0613, 0.2111, 0.8121], ["B", 0.6313, 0.041, 0.9473], ["O", 0.9039, 0.8236, 0.9246], ["B", 0.6354, 0.776, 0.1955], ["B", 0.8298, 0.8486, 0.8313], ["O", 0.3048, 0.3056, 0.9658], ["B", 0.905, 0.0763, 0.4174], ["O", 0.6133, 0.2292, 0.1681], ["O", 0.6562, 0.996, 0.8416], ["O", 0.0024, 0.8569, 0.4826], ["O", 0.8464, 0.6428, 0.7965], ["O", 0.7157, 0.8164, 0.8461], ["Y", 0.4284, 0.8616, 0.0072], ["O", 0.3732, 0.5031, 0.1698], ["O", 0.1629, 0.9471, 0.3843], ["Y", 0.7777, 0.6896, 0.0014], ["O", 0.2648, 0.0739, 0.496], ["O", 0.2398, 0.1007, 0.2788], ["B", 0.1455, 0.6475, 0.4388], ["O", 0.8261, 0.9982, 0.4466], ["O", 0.6023, 0.7818, 0.0788], ["O", 0.8864, 0.7212, 0.3976], ["O", 0.6425, 0.5843, 0.9244], ["O", 0.257, 0.8037, 0.0927], ["B", 0.0749, 0.2163, 0.1438], ["B", 0.9923, 0.7883, 0.3858], ["O", 0.1644, 0.2741, 0.1922], ["O", 0.5157, 0.4475, 0.3189], ["Y", 0.0634, 0.8925, 0.8255], ["B", 0.9067, 0.2569, 0.6601], ["B", 0.4864, 0.5079, 0.2149], ["Y", 0.4631, 0.5386, 0.9896], ["B", 0.2759, 0.0428, 0.8225], ["B", 0.4002, 0.2475, 0.4032], ["B", 0.1769, 0.7435, 0.0385], ["O", 0.872, 0.5382, 0.6347], ["O", 0.4842, 0.3417, 0.0451], ["O", 0.3659, 0.6817, 0.9166], ["O", 0.5089, 0.8537, 0.8255], ["O", 0.6188, 0.3559, 0.4717], ["O", 0.2596, 0.9408, 0.8672], ["B", 0.8625, 0.4526, 0.559], ["O", 0.6444, 0.0481, 0.4852], ["O", 0.9714, 0.2083, 0.191], ["B", 0.6372, 0.5188, 0.8344], ["B", 0.6211, 0.7888, 0.6257], ["O", 0.5395, 0.0182, 0.0107], ["O", 0.9143, 0.6072, 0.0966], ["O", 0.5682, 0.7854, 0.2902], ["O", 0.6853, 0.2209, 0.7931], ["B", 0.6917, 0.2213, 0.9178], ["B", 0.6208, 0.408, 0.3609], ["O", 0.6668, 0.3123, 0.9753], ["B", 0.0687, 0.0746, 0.9823], ["B", 0.8291, 0.4154, 0.3497], ["O", 0.2611, 0.0787, 0.7028], ["O", 0.9807, 0.2763, 0.7554], ["O", 0.8691, 0.899, 0.7275], ["O", 0.4634, 0.9166, 0.3923], ["Y", 0.8871, 0.737, 0.6053], ["O", 0.3063, 0.1259, 0.8976], ["Y", 0.7432, 0.0535, 0.6548], ["O", 0.681, 0.0031, 0.2863], ["B", 0.5955, 0.2918, 0.0721], ["B", 0.5167, 0.3635, 0.5275], ["O", 0.4569, 0.1567, 0.3826], ["Y", 0.1218, 0.8748, 0.2011], ["Y", 0.2161, 0.4537, 0.2606], ["O", 0.3613, 0.2096, 0.1499], ["O", 0.5157, 0.4319, 0.6193], ["B", 0.2585, 0.2273, 0.8968], ["O", 0.1306, 0.6561, 0.5595], ["B", 0.0275, 0.6094, 0.1092], ["B", 0.9171, 0.2473, 0.2857], ["O", 0.1942, 0.5621, 0.3955], ["B", 0.8145, 0.5556, 0.7406], ["O", 0.097, 0.1615, 0.0465], ["B", 0.146, 0.6972, 0.6691], ["O", 0.7084, 0.746, 0.5761], ["O", 0.0967, 0.7325, 0.3606], ["O", 0.9436, 0.8414, 0.2652], ["O", 0.0435, 0.1012, 0.8595], ["B", 0.5745, 0.2132, 0.7376], ["O", 0.8594, 0.3458, 0.5949], ["O", 0.7198, 0.4157, 0.3022], ["B", 0.4586, 0.8284, 0.7093], ["O", 0.3067, 0.2833, 0.3316], ["O", 0.1695, 0.7276, 0.9177], ["O", 0.0726, 0.9696, 0.0234], ["O", 0.7217, 0.489, 0.7636], ["B", 0.4854, 0.8673, 0.2932], ["O", 0.0171, 0.0565, 0.4423], ["O", 0.494, 0.2884, 0.7683], ["O", 0.7072, 0.1231, 0.9794], ["B", 0.2685, 0.2131, 0.2384], ["O", 0.0599, 0.7558, 0.7107], ["O", 0.2463, 0.6752, 0.7379], ["B", 0.6236, 0.8902, 0.8008], ["O", 0.9123, 0.3568, 0.2992], ["O", 0.4356, 0.9129, 0.188], ["O", 0.5271, 0.4724, 0.8175], ["O", 0.1256, 0.966, 0.6023], ["B", 0.2232, 0.0439, 0.3837], ["O", 0.0807, 0.7199, 0.1014], ["Y", 0.4669, 0.0215, 0.5362], ["B", 0.7115, 0.0161, 0.399], ["O", 0.3827, 0.8937, 0.6524], ["O", 0.629, 0.9003, 0.6664], ["O", 0.4207, 0.3089, 0.5001], ["O", 0.885, 0.1559, 0.6308]]}, "run_times": ["r²SCAN and HSE06 on the channel's crystal in our DFT code (4 atoms): 11 s on 16 vCPUs (Intel Xeon).", "melt, quench and vibrations of the glass with PET-MAD, 6 runs (125 atoms): 1,165 to 4,901 s each on 4 vCPUs (AMD EPYC, Intel Xeon).", "r²SCAN relaxation of the glass in our DFT code, 6 runs (125 atoms): 415 to 744 s each on 16 vCPUs (AMD EPYC, Intel Xeon).", "levels of the glass in our DFT code, once with HSE06 and twice with dielectric-dependent PBE0, 6 runs (125 atoms): 225 to 675 s each on 16 vCPUs (AMD EPYC, Intel Xeon).", "melt and quench of the insulator on the channel with PET-MAD, 10 runs (302 atoms): 1,506 to 2,390 s each on 16 vCPUs (AMD EPYC).", "r²SCAN relaxation of the stack in our DFT code, 10 runs (392 atoms): 441 to 1,393 s each on 16 vCPUs (AMD EPYC, Intel Xeon)."]}